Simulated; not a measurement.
{"formula": "CsV3Br12", "space_group": "R3c", "property": "electric field gradients and quadrupole couplings", "method": {"name": "r²SCAN+U+rVV10 (U = 1 eV on V)", "program": "dft", "known_error": "In our tests on 74 crystals, none a known magnet or with a U, 83 quadrupole couplings lay typically 10% from the measured ones, but small ones can be far off, and in four salts with nearly degenerate d orbitals Fe's Mössbauer splittings were mostly 1.6 to 3 times too large."}, "notes": ["The gradients are for atoms at rest. Vzz is the tensor's principal value of largest size. A coupling is the size of eQVzz/h, for the isotope's tabulated quadrupole moment Q (Stone, IAEA, INDC(NDS)-0833, 2021). A site's number counts its element's sites in the structure's order.", "The gradients are those of the magnetic state, whose order, uneven filling of the orbitals or slight distortion can give a site a gradient or an asymmetry that the structure's symmetry forbids. Where it makes a site's atoms differ, the largest is given. An NQR line leaves out the hyperfine field of that order, which would split it.", "The remaining notes are on the crystal's structure and ground state.", "r²SCAN+U+rVV10 can choose the wrong magnetic order, or give one to a crystal that really has none."], "caution": "Some of these results are doubtful; see the notes after them.", "values": {"sites": {"Cs": {"Vzz_1e21_V_per_m2": 4.51, "asymmetry": 0.0, "isotope": "133Cs", "quadrupole_coupling_size_MHz": 0.374, "highest_NQR_line_MHz": 0.08}, "V": {"Vzz_1e21_V_per_m2": -4.67, "asymmetry": 0.14, "isotope": "51V", "quadrupole_coupling_size_MHz": 5.87, "highest_NQR_line_MHz": 1.26}, "Br1": {"Vzz_1e21_V_per_m2": 17.6, "asymmetry": 0.5, "Vzz_axis": "at right angles to c (towards a neighbouring V)", "isotope": "79Br", "quadrupole_coupling_size_MHz": 131, "highest_NQR_line_MHz": 68.3}, "Br2": {"Vzz_1e21_V_per_m2": 18.5, "asymmetry": 0.39, "Vzz_axis": "towards a neighbouring V", "isotope": "79Br", "quadrupole_coupling_size_MHz": 138, "highest_NQR_line_MHz": 70.7}, "Br3": {"Vzz_1e21_V_per_m2": 18.2, "asymmetry": 0.37, "Vzz_axis": "towards a neighbouring V", "isotope": "79Br", "quadrupole_coupling_size_MHz": 136, "highest_NQR_line_MHz": 69.6}, "Br4": {"Vzz_1e21_V_per_m2": 18.3, "asymmetry": 0.42, "Vzz_axis": "at right angles to c (towards a neighbouring V)", "isotope": "79Br", "quadrupole_coupling_size_MHz": 137, "highest_NQR_line_MHz": 70.3}}}, "structure": {"cell": {"a": 11.995, "c": 34.106}, "sites": [["Cs", "6a", 0, 0, 0], ["V", "18b", 0.002, 0.3842, 0.2586], ["Br", "18b", -0.0013, 0.4966, 0.9253], ["Br", "18b", 0.0057, 0.4989, 0.2032], ["Br", "18b", 0.0263, 0.5078, 0.3137], ["Br", "18b", 0.0622, 0.531, 0.5922]], "relaxed_in": "r²SCAN+U+rVV10 (U = 1 eV on V)", "starting_structure": "a calculated one from the Alexandria database"}, "ground_state": {"method": "r²SCAN+U+rVV10", "program": "dft", "energy_above_hull_meV_per_atom": 136, "magnetic_order": "ferromagnetic", "kind_of_order_is_decided_in_this_method": false}, "notes_on_the_results": {"notes": ["By Löwdin's projections, Br2's p orbital along the axis of Vzz holds 1.64 electrons, and the two across it 1.84 each on average; Br3's p orbital along the axis of Vzz holds 1.64 electrons, and the two across it 1.84 each on average; Br4's p orbital along the axis of Vzz holds 1.63 electrons, and the two across it 1.84 each on average. These counts move charge from anions to cations, so they compare only between sites with like neighbours, and to about 0.03 electron. In our tests such counts followed large changes of a gradient, but not always those of about 10%.", "At Cs and V, a coarser mesh of k-points may change the gradient by up to a quarter, or by 0.04 × 10²¹ V/m² where it is small.", "The remaining notes are on the crystal's structure and ground state.", "The magnetic order is undecided, since the lowest states are too close to rank with confidence.", "The electrons with a U may settle in several states, and this is the lowest that a search found in this cell.", "The ground state's Fermi level lies less than 0.1 eV above a gap of about 0.3 eV, with 2 electrons between them for every 32 atoms, and about 0.2 eV below a gap of about 1.2 eV, with 4 holes between them for every 32 atoms.", "The crystal comes out as a metal with its U, which suits insulators: a U favours moments, and an order of charges or orbitals that would open a gap can be missed."]}, "run_times": {"this_property": ["r²SCAN+U+rVV10 single point with electric field gradients, 2 runs (32 atoms, spin-polarised): 3.7 min (50 k-points) and 3.8 min (108 k-points) on 16 vCPUs (Intel Xeon).", "r²SCAN+U+rVV10 single point (32 atoms, 108 k-points, spin-polarised): 9.9 min on 16 vCPUs (Intel Xeon).", "Together these used 4.6 vCPU-hours."]}}